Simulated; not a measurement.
{"formula": "Tl2MgHfO6", "space_group": "R3", "property": "effective masses", "method": {"name": "r²SCAN without spin–orbit coupling or phonons, as the bare bands' conductivity masses, averaged over each edge's carriers at 300 K", "program": "The DFT code and BoltzTraP2 26.3.1", "known_error": "We have no test on bands as narrow as its holes', whose masses depend strongly on the functional, and whose real carriers often hop as small polarons, while in our tests the electrons' masses of 12 semiconductors were 8% off HSE06's."}, "notes": ["A carrier's mass is the harmonic mean over directions.", "The distance to the next band is the least at one k-point, among the states within 0.1 eV of the edge.", "Spin–orbit coupling on its heavy atoms can change the masses markedly.", "Coordinates of k are in the reciprocal axes of the conventional cell.", "The remaining notes are on the crystal's structure and ground state.", "The gap in r²SCAN is typically 20 to 30% too narrow, by our tests."], "caution": "Some of these results are doubtful; see the notes after them.", "structure": {"cell": {"a": 5.512, "c": 14.432}, "sites": [["Tl", "3a", 0, 0, 0], ["Tl", "3a", 0, 0, 0.4928], ["Mg", "3a", 0, 0, 0.7183], ["Hf", "3a", 0, 0, 0.2212], ["O", "9b", 0.0552, 0.3479, 0.2907], ["O", "9b", 0.0588, 0.7053, 0.7907]], "relaxed_in": "r²SCAN", "starting_structure": "a calculated one from the Alexandria database"}, "values": {"electron_mass_mₑ": 0.33, "electron_masses_by_direction_mₑ": {"in the ab plane": 0.31, "along c": 0.37}, "electron_density_of_states_mass_mₑ": 0.31, "effective_density_of_conduction_states_at_300_K_per_cm3": 4.4e+18, "conduction_bottom_at": "Γ", "distance_to_the_next_conduction_band_eV": 2.07, "hole_mass_mₑ": 3.4, "hole_masses_by_direction_mₑ": {"in the ab plane": 3.0, "along c": 4.8}, "hole_density_of_states_mass_mₑ": 5.4, "effective_density_of_valence_states_at_300_K_per_cm3": 3.2e+20, "valence_top_at": "Γ", "distance_to_the_next_valence_band_eV": 0.0}, "ground_state": {"method": "r²SCAN", "program": "dft", "energy_above_hull_meV_per_atom": 58, "magnetic_order": "none"}, "notes_on_the_results": {"notes": ["With spin–orbit coupling the valence top is at a point near k = (0, 0, 0.19), so the holes' masses may differ from these."]}, "run_times": {"this_property": ["r²SCAN single point with band energies, 2 runs (10 atoms, 4×4×4 k-mesh): 8 s (bands at 1 k-point) and 18 s (bands at 74 k-points) on 4 vCPUs (Intel Xeon).", "r²SCAN single point with band energies, 4 runs (10 atoms, 4×4×4 k-mesh): from 14 s (bands at 265 k-points) to 24 s (bands at 320 k-points) on 16 vCPUs (Intel Xeon), summing to 71 s.", "BoltzTraP2, band interpolation and Boltzmann transport (10 atoms, 6 bands, 594 irreducible k-points): 9 s on 4 vCPUs (Intel Xeon).", "Together these used 21 vCPU-minutes."]}}